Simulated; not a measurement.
{"what": "The passage of one Ta atom through monolayer 1T-PtSe₂ with two Se vacancies, one in each face and as close as they can be.", "series": ["Metals through monolayer 1T-PtSe₂ with two Se vacancies, one in each face and as close as they can be (the metal changes)", "Ta through openings in monolayer 1T-PtSe₂ (the opening changes)", "Ta through sheets with two chalcogen vacancies, one in each face and as close as they can be (the sheet changes)"], "method": "Plane-wave PAW DFT in our DFT code, with a smooth cutoff about 570 eV, Gaussian smearing of 0.01 eV, a dipole correction and a search for lower electronic states at each minimum and top. Structures, and every value that names no other method, are from r²SCAN+rVV10 on Γ alone, at its own lattice constant. The values of HSE06+rVV10, rev-vdW-DF2, RPBE are single points at those structures, and not their own minima or saddles. HSE06's rVV10 has our DFT code's own fitted damping. RPBE has no dispersion. Each value under energies includes the change that r²SCAN+rVV10 gave on a Γ-centred 3×3 k-mesh. The periodic cell is neutral, with one guest, and the sheet free-standing, with no substrate, metal film or field. Energies are static, with no zero-point or thermal terms, and with collinear spin and no spin–orbit coupling.", "search": "The learned potential PET-MAD-S 1.6 proposed the structures: it dropped the atom on up to ten spots of each face (or of one, where they're alike) and put it at 16 random places in the sheet, all within 3.4 Å of the defect's middle, and relaxed 14 ways through, of which 2 had their minima relaxed in DFT. The minima and tops given here were then relaxed in r²SCAN+rVV10, with every atom free and the cell fixed, the tops by a climbing elastic band. The atom was also dropped into the widest channel in r²SCAN+rVV10 itself. The path is the lowest over all those hops, which may be joined through copies by symmetry. Hops that looked far lower than the highest weren't climbed. No path was tried on which the atom stays behind in place of one of the sheet's, so a lower route may exist. As the faces are alike, r²SCAN+rVV10 also climbed a band, with no proposal, from one or more of the stops on the lowest path found until then to the same stop turned over, so that the way out could be a copy of the way in. The landings and the path were chosen on the coarser k-mesh. In choosing the deepest minimum, one more within 0.15 eV of the lowest was also compared on the finer one.", "lab_check": "The barriers are unchecked, as we found no measured one for a metal's passage through a known opening. Against related measurements, mostly on supported sheets or bulk crystals, r²SCAN+rVV10 missed two of our marks. Taking a top under the free atom's energy plus 0.3 eV as passable, it gave 4 of 5 reported outcomes (3 of them inferred with DFT's help), but not the only one that was blocked, Au at bilayer silica. For K on graphene it gave a binding 46% (0.46 eV) stronger, and a height just over 7% lower, than those on graphite, against marks of 25% and 7%. It met our marks on 6 bond lengths in graphene's holes (1.2% off on average; 4 are EXAFS fits of N-doped carbon powders) and on adatoms' sites and magnetism (5 of 6 right, but not Co's site).", "known_errors": "The search can miss a lower path or minimum. A second one, with other random starts and twice the effort, moved 5 of 58 random cases' barriers by over 0.1 eV: one down by 0.4 eV (53%), and four up by 8 to 14%. Another learned potential led DFT to a barrier over 0.1 eV lower in 2 of 27 (by 4 to 5%), and to such a deeper minimum in 1 of 28 (by 7% of its binding). Cells about twice as large moved 10 barriers by 0.05 eV on average (1.5% of their mean, but 45% of the smallest), and their binding energies by up to 7%, though the cases that depend most on the k-mesh weren't among them. In 4 cases VASP, on the same structures, differed by up to 0.02 eV in the barrier (at most 8%) and up to 0.13 eV in the binding energy (29% of that one).", "definitions": "A minimum counts if the guest has pulled none of the sheet's atoms from its place and lies within 4.2 Å of the defect's axis, or else only where no other was found. A landing is the lowest such one that an atom dropped from that side relaxed into, which can lie within the sheet, or at which the proposed paths stopped at over 1.8 Å from the middle on that side, if the way from there has the same top. A barrier is the path's top over that landing, so it leaves out the energy to get away again afterwards. The binding energy is the free atom's and the empty sheet's, less that of the deepest minimum that counts, which needn't lie on the path. A height is over the sheet's middle plane, as that lies about the atom. The solid metal is bcc Ta.", "doubts": ["Some of these results are doubtful; see the notes after them."], "empty_sheet": {"cell": "Pt16Se30", "unstrained_lattice_constant_A": 3.684, "faces_are_alike": true, "widest_straight_channel_radius_to_the_nuclei_A": 2.01, "cell_moment_muB": {"r²SCAN+rVV10": 0.0, "HSE06+rVV10": 0.0, "rev-vdW-DF2": 0.0, "RPBE": 0.0}, "highest_filled_and_lowest_empty_level_from_the_upper_vacuum_eV": {"r²SCAN+rVV10": [-5.62, -4.86], "HSE06+rVV10": [-5.77, -4.76]}, "about": "This is the lowest form that was found from starts near the plain cut. One whose atoms have hopped to other sites could be lower.", "largest_move_as_the_opening_relaxed_A": 0.13}, "free_atom_moment_muB": {"r²SCAN+rVV10": 3.0, "HSE06+rVV10": 3.0, "rev-vdW-DF2": 3.0, "RPBE": 3.0}, "outcome": "A trap lies on the path, out of which the atom has to climb about 1.6 eV in r²SCAN+rVV10, more than the barrier from above. A negative barrier means that those single points put the top's structure under the landing's, so that they show no barrier at that structure.", "energies": {"barrier_from_above_eV": {"r²SCAN+rVV10": 0.06, "HSE06+rVV10": 0.12, "rev-vdW-DF2": -0.05, "RPBE": -0.06}, "binding_energy_eV": {"r²SCAN+rVV10": 8.38, "HSE06+rVV10": 8.26, "rev-vdW-DF2": 8.1, "RPBE": 7.16}, "top_over_the_free_atom_eV": {"r²SCAN+rVV10": -8.31, "HSE06+rVV10": -8.14, "rev-vdW-DF2": -8.15, "RPBE": -7.22}, "deepest_minimum_over_the_solid_metal_eV": {"r²SCAN+rVV10": -0.07}, "top_over_the_solid_metal_eV": {"r²SCAN+rVV10": -0.01}}, "agreement": {"barrier_from_above": "The 4 functionals span 0.18 eV, and differ in sign.", "binding_energy": "The 4 functionals span 1.22 eV (15% of r²SCAN+rVV10's value), and agree on the sign.", "top_over_the_free_atom": "The 4 functionals span 1.09 eV (13% of r²SCAN+rVV10's value), and agree on the sign."}, "landing_from_above": {"height_A": 0.53, "nearest_neighbours_A": {"Pt": [2.39, 2.54, 2.74], "Se": [2.47, 2.58]}, "guest_hirshfeld_moment_muB": 0.03, "guest_bader_charge_e": 1.82, "sheet_bonds_opened": ["Pt–Se from 2.51 to 3.90 Å", "Pt–Se from 2.47 to 3.52 Å", "Pt–Se from 2.51 to 3.02 Å"], "sheet_bonds_made": ["Pt–Pt from 3.58 to 2.69 Å"], "largest_move_of_a_sheet_atom_A": 1.42, "cell_moment_muB": {"r²SCAN+rVV10": 1.0, "HSE06+rVV10": 1.0, "rev-vdW-DF2": 1.0, "RPBE": 1.0}, "highest_filled_and_lowest_empty_level_from_the_upper_vacuum_eV": {"r²SCAN+rVV10": [-5.26, -4.84], "HSE06+rVV10": [-5.51, -4.7]}}, "top_of_the_path": {"height_A": 0.61, "nearest_neighbours_A": {"Pt": [2.37, 2.62, 2.74], "Se": [2.48, 2.6]}, "guest_hirshfeld_moment_muB": 0.02, "guest_bader_charge_e": 1.81, "sheet_bonds_opened": ["Pt–Se from 2.51 to 4.09 Å", "Pt–Se from 2.47 to 3.37 Å"], "sheet_bonds_made": ["Pt–Pt from 3.58 to 2.69 Å"], "largest_move_of_a_sheet_atom_A": 1.56, "cell_moment_muB": {"r²SCAN+rVV10": 1.0, "HSE06+rVV10": 1.0, "rev-vdW-DF2": 1.0, "RPBE": 1.0}, "highest_filled_and_lowest_empty_level_from_the_upper_vacuum_eV": {"r²SCAN+rVV10": [-5.27, -5.06], "HSE06+rVV10": [-5.45, -4.98]}, "energy_of_bending_the_sheet_alone_eV": 3.64}, "lower_minimum_with_an_atom_of_the_sheet_out_of_its_place": {"under_the_deepest_that_counts_eV": 1.54, "height_A": -0.04, "from_the_axis_A": 2.32, "nearest_neighbours_A": {"Se": [2.43, 2.55, 2.56, 2.57], "Pt": [2.43, 3.21, 3.26]}, "sheet_bonds_opened": ["Pt–Se from 2.51 to 4.89 Å", "Pt–Se from 2.51 to 3.78 Å", "Pt–Se from 2.47 to 3.32 Å", "Pt–Se from 2.47 to 3.39 Å"], "sheet_bonds_made": ["Pt–Pt from 3.42 to 2.59 Å", "Pt–Pt from 3.58 to 2.60 Å"]}, "path": {"about": "From above to below, in r²SCAN+rVV10, without the finer mesh. Energies count from the landing from above, and the images' include the smearing's entropy.", "steps": [{"minimum_eV": 0.0, "height_A": 0.53, "nearest_neighbours_A": {"Pt": [2.39, 2.54, 2.74], "Se": [2.47, 2.58]}}, {"hop": "climbed", "top_eV": 0.05, "images_height_A": [0.53, 0.61, 0.47, 0.1, -0.04], "images_eV": [0.0, 0.05, -0.58, -1.18, -1.54], "images_cell_moment_muB": [1.0, 1.0, 1.0, 1.0, 1.0]}, {"minimum_eV": -1.54, "height_A": -0.04, "nearest_neighbours_A": {"Se": [2.43, 2.55, 2.56, 2.57], "Pt": [2.43, 3.21, 3.26]}}, {"hop": "climbed", "top_eV": -0.86, "images_height_A": [-0.04, -0.0, -0.09, -0.21, -0.25, -0.22, -0.19, -0.12, 0.04], "images_eV": [-1.54, -1.28, -0.86, -1.09, -1.26, -1.21, -1.04, -1.37, -1.54], "images_cell_moment_muB": [1.0, 1.0, 1.0, 1.0, 1.0, 1.0, 1.0, 1.0, 1.0], "its_dips_relaxed": [{"minimum_eV": -1.27, "height_A": -0.25, "nearest_neighbours_A": {"Pt": [2.36, 3.06, 3.07], "Se": [2.44, 2.44, 2.46]}}]}, {"minimum_eV": -1.54, "height_A": 0.04, "nearest_neighbours_A": {"Se": [2.43, 2.55, 2.56, 2.57], "Pt": [2.43, 3.21, 3.26]}}, {"hop": "a copy of another by symmetry", "top_eV": 0.05, "images_height_A": [0.04, -0.1, -0.47, -0.61, -0.53], "images_eV": [-1.54, -1.18, -0.58, 0.05, 0.0], "images_cell_moment_muB": [1.0, 1.0, 1.0, 1.0, 1.0]}, {"minimum_eV": 0.0, "height_A": -0.53, "nearest_neighbours_A": {"Pt": [2.39, 2.54, 2.74], "Se": [2.47, 2.58]}}], "crosses_this_far_from_the_axis_A": 2.5, "higher_paths_tops_eV": [0.77, 0.86]}, "structures": {"about": "Cartesian positions in Å, from r²SCAN+rVV10, of the guest and of 24 of the sheet's atoms about its way.", "cell": [[14.737, 0.0, 0.0], [-7.368, 12.763, 0.0], [0.0, 0.0, 17.0]], "empty": ["Pt -0.85 1.48 0.00", "Pt -2.74 4.75 0.00", "Se -0.89 3.64 1.27", "Se -2.71 2.59 -1.27", "Pt 0.85 -1.48 0.00", "Se 2.71 -2.59 1.27", "Se 0.89 -3.64 -1.27", "Pt 2.72 1.57 -0.09", "Se 4.52 0.53 1.29", "Se 2.66 -0.51 -1.37", "Pt 0.90 4.73 -0.05", "Se 2.72 3.66 1.29", "Se 0.89 2.56 -1.37", "Se -0.93 5.83 -1.37", "Pt 4.55 -1.58 -0.05", "Se 4.64 2.68 -1.32", "Pt -4.55 1.58 0.05", "Se -2.66 0.51 1.37", "Se -4.52 -0.53 -1.29", "Se -4.58 3.72 1.37", "Pt -0.90 -4.73 0.05", "Pt -2.72 -1.57 0.09", "Se -0.89 -2.56 1.37", "Se -2.72 -3.66 -1.29"], "landing_from_above": ["Ta 0.35 1.48 0.37", "Pt -1.50 0.51 -0.81", "Pt -2.69 4.68 0.08", "Se -0.69 3.56 1.48", "Se -2.82 2.58 -1.41", "Pt 0.67 -1.23 0.07", "Se 2.59 -2.52 1.25", "Se 0.94 -3.85 -1.39", "Pt 2.83 1.70 -0.14", "Se 4.53 0.61 1.26", "Se 2.58 -0.45 -1.32", "Pt 0.99 4.78 -0.01", "Se 2.85 3.75 1.30", "Se 1.09 2.77 -1.60", "Se -0.91 5.80 -1.28", "Pt 4.50 -1.54 -0.03", "Se 4.91 2.84 -1.48", "Pt -4.60 1.58 0.08", "Se -2.76 0.51 1.44", "Se -4.59 -0.55 -1.26", "Se -4.56 3.70 1.39", "Pt -0.88 -4.72 0.07", "Pt -2.80 -1.62 0.17", "Se -0.91 -2.56 1.41", "Se -2.73 -3.65 -1.24"], "top_of_the_path": ["Ta 0.18 1.41 0.43", "Pt -1.41 0.44 -1.02", "Pt -2.69 4.69 0.04", "Se -0.75 3.60 1.47", "Se -2.83 2.56 -1.46", "Pt 0.69 -1.26 0.04", "Se 2.60 -2.54 1.24", "Se 0.93 -3.82 -1.39", "Pt 2.75 1.67 -0.06", "Se 4.51 0.59 1.29", "Se 2.60 -0.44 -1.33", "Pt 0.97 4.79 0.02", "Se 2.81 3.74 1.34", "Se 1.01 2.73 -1.50", "Se -0.89 5.82 -1.29", "Pt 4.50 -1.54 -0.03", "Se 4.85 2.80 -1.41", "Pt -4.56 1.59 0.08", "Se -2.65 0.56 1.42", "Se -4.57 -0.52 -1.26", "Se -4.55 3.71 1.38", "Pt -0.89 -4.72 0.06", "Pt -2.76 -1.58 0.14", "Se -0.90 -2.56 1.39", "Se -2.73 -3.64 -1.25"]}, "notes_on_the_results": {"doubts": ["The finer k-mesh moved r²SCAN+rVV10's binding energy from 8.12 to 8.38 eV, so it probably depends on the cell's size too."]}, "run_times": ["relaxation with r²SCAN+rVV10 in our DFT code (3 atoms): 9 s on 8 vCPUs (AMD EPYC).", "starting structures, relaxed by the learned potential PET-MAD-S 1.6 (46 atoms): 24 s on 4 vCPUs (AMD EPYC).", "r²SCAN+rVV10 relaxations in our DFT code, with searches for lower electronic states, 27 runs (46 to 47 atoms): 107 to 2,192 s each on 16 vCPUs (AMD EPYC, Intel Xeon).", "a search for resting places and paths, by the learned potential PET-MAD-S 1.6 (47 atoms): 788 s on 8 vCPUs (Intel Xeon).", "r²SCAN+rVV10 climbing elastic band in our DFT code, with a search for lower electronic states at its top, 9 runs (47 atoms): 723 to 5,819 s each on 16 vCPUs (AMD EPYC, AMD EPYC 9755, Intel Xeon).", "single points in our DFT code, with searches for lower electronic states, by r²SCAN+rVV10, rev-vdW-DF2, RPBE, 5 runs (1 to 47 atoms): 94 to 1,430 s each on 16 vCPUs (AMD EPYC, AMD EPYC 9755).", "HSE06+rVV10 single point in our DFT code, started from r²SCAN+rVV10's, with searches for lower electronic states, 2 runs (47 atoms): 34 to 40 s each on one H100.", "single points in our DFT code, with searches for lower electronic states, by r²SCAN+rVV10 (46 atoms): 318 s on 16 vCPUs (AMD EPYC).", "HSE06+rVV10 single point in our DFT code, started from r²SCAN+rVV10's, with searches for lower electronic states, 2 runs (1 to 46 atoms): 23 to 36 s each on one H200.", "r²SCAN+rVV10 relaxation of the solid metal in our DFT code (1 atoms): 21 s on 8 vCPUs (AMD EPYC)."]}